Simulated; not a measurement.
{"material": "amorphous SiO₂/largely crystalline HfO₂ with an oxide layer of Mg, at 3.6×10¹⁴ cations/cm²", "family": "thinner and thicker dipole layers between amorphous silica and largely crystalline hafnia", "design": {"dopant": "Mg", "codopant": null, "share": 50, "cations": 4}, "added_cations_1e14_per_cm2": {"Mg": 3.63}, "method": "Learned potentials made this structure. NEP89 quenched the two films, and PET-MAD relaxed them, and then, with every mass set to 25 u, melted the middle of the stack at 5000 K, held it at 3200 K for 4.5 ps, cooled it to 1400 K in 9 ps and then to 100 K, and relaxed it. r²SCAN at 500 eV (PAW, Γ point, dipole correction) then relaxed it for up to 12 steps, towards 0.12 eV/Å. Atoms tagged 0 stayed where the potentials put them, and those tagged 2 moved as one body. The undoped stacks' and crystalline oxides' values were calculated beforehand in the DFT code, with the same PAW files. A threshold shift is the vacuum step of a blank, which is the same stack with a layer of HfO₂, less this stack's. The blank's layer has as many cations as this one. What HSE06 adds to the blank is taken from a blank with eight. No cell was tested for whether bonds still join the silica to the hafnia.", "check_against_measurements": "At this dose the method failed its check. With La, Al and Y, mean shifts from the blank were 0.165 V off, where predicting no shift gives 0.166, though the three came out in the measured order. From the stack with no layer, which wasn't the check's zero, they were 0.05 V off. The measured values were interpolated or scaled from other doses, and the other elements and quantities are unchecked at this one. Measured with Mg alone, in other stacks: −0.2 V (Ritzenthaler et al., ICICDT 2015) and −0.5 V (Sato et al., VLSI Symposium 2008), both at unknown doses.", "limits": "There is no silicon channel, gate metal or fixed charge, and the layer was put at the interface by hand. The potentials have no explicit long-range electrostatics. PET-MAD's energies favour large dipoles more than r²SCAN's do, so it probably exaggerates differences between layers. The slab's free faces can set its gap. The melt's height is fixed by an assumed volume for each oxide, which the added thickness mostly repeats.", "note": "This is one small glass. Its step scatters from glass to glass by 0.6 to 1.2 V, depending on the layer, so only the mean of many is a prediction. A state's shares are as the DFT code divides it among the atoms, and another division would give other shares.", "zero_of_the_shifts": "The blank only adds HfO₂ to HfO₂, which should shift nothing, yet its vacuum step lies 0.21 ± 0.05 V from that of the stack with no layer, for an unknown cause. So the zero of these shifts is unsure by about that much, and those from the blank were mostly more negative than the measured ones.", "threshold_shift_of_all_cells_V": {"mean": -0.235, "standard_error": 0.078, "cells": 127, "mean_from_the_stack_with_no_layer": -0.021}, "r2SCAN": {"vacuum_step_hafnia_less_silica_eV": -0.582, "slab_gap_eV": 4.45, "highest_filled_state_shares": {"Si": 0.0, "O": 0.95, "Hf": 0.04, "Mg": 0.0}, "lowest_empty_state_shares": {"Si": 0.09, "O": 0.61, "Hf": 0.22, "Mg": 0.08}, "threshold_shift_V": -1.281, "largest_force_left_eV_per_angstrom": 0.055, "dopants": {"Mg": {"effective_coordination_number": 3.86, "oxygen_bond_angstrom": 2.012, "share_of_its_oxygens_on_Si": 0.5, "share_of_its_oxygens_on_Hf": 0.75}}, "Si_O_Si_bridges": 45, "oxygens_on_one_Si": 6, "O_O_bonds": 0}, "structure_from_the_learned_potentials": {"cell_angstrom": [10.5, 10.5, 27.0], "elements": "Si O Si O O O O O O Si O O O O Si Si O Si O Si O O O O Si O Si Si O O Si O O Si Si Si O O O Si O Si O O O Si Si Si Si O O O O O O O O O O O Si Si O O Si O O Si O O O O Hf O O O O O O O O O O O Hf Hf Hf O Hf O O O O O Hf Hf O O Hf O Hf O O O Hf O O O O Hf Hf O O Hf O O O O Hf Hf O O Hf Hf O O Hf O O Hf O O O Hf Hf O O O Hf O Hf O Hf O Mg O O Mg Mg O Mg O", "tags": "11101010110010101110000110000110000010011010110111100110111000100001110011112122211211121222111221212222121122212221211121121112211112211221222211111111", "positions_angstrom": [[5.159, 9.189, 11.6], [10.165, 0.791, 10.031], [1.482, 8.759, 10.708], [9.895, 1.526, 6.106], [5.956, 2.381, 12.128], [2.95, 8.216, 5.384], [4.216, 8.234, 12.461], [3.954, 6.67, 8.809], [8.469, 1.67, 11.784], [8.934, 0.348, 10.973], [7.539, 0.433, 5.338], [5.524, 9.154, 5.309], [1.45, 7.41, 11.67], [8.316, 4.594, 7.75], [7.872, 9.684, 13.266], [4.426, 3.384, 8.632], [3.251, 1.946, 12.451], [7.277, 4.43, 8.999], [1.647, 2.103, 10.571], [0.412, 2.685, 6.649], [1.203, 8.597, 7.296], [1.874, 0.763, 8.274], [1.94, 2.366, 6.233], [7.687, 5.59, 10.114], [8.579, 5.526, 11.56], [10.326, 4.081, 6.084], [7.068, 9.426, 5.78], [8.041, 10.284, 8.379], [0.317, 2.795, 8.278], [5.354, 8.554, 10.08], [1.76, 1.253, 11.97], [9.375, 7.399, 7.33], [2.1, 6.208, 6.879], [9.219, 7.242, 5.712], [4.06, 9.236, 6.039], [2.875, 1.327, 7.084], [0.871, 1.851, 13.195], [3.12, 4.274, 8.304], [8.546, 5.795, 5.387], [7.393, 2.851, 11.52], [6.563, 9.466, 12.36], [1.636, 7.568, 6.106], [8.578, 6.658, 12.65], [5.764, 4.244, 8.279], [7.365, 3.072, 9.911], [4.596, 1.821, 11.441], [8.265, 1.59, 6.215], [4.137, 8.264, 9.06], [1.15, 5.855, 11.06], [4.408, 2.793, 10.156], [7.792, 10.266, 9.961], [0.289, 7.352, 5.179], [3.415, 0.221, 6.04], [10.158, 5.271, 11.128], [2.786, 8.812, 9.775], [9.588, 9.929, 8.043], [3.772, 4.982, 14.137], [4.623, 0.227, 11.23], [9.149, 9.79, 12.189], [7.849, 1.303, 7.794], [10.303, 8.498, 8.093], [2.657, 5.803, 8.353], [1.509, 5.929, 9.478], [7.112, 9.356, 7.411], [8.732, 4.411, 6.206], [4.313, 8.902, 7.59], [8.168, 8.371, 5.178], [0.846, 1.605, 9.253], [1.566, 10.144, 11.642], [0.198, 8.455, 9.709], [4.19, 2.051, 7.73], [7.878, 3.098, 5.713], [4.2, 9.781, 16.648], [5.949, 5.651, 16.208], [0.646, 5.861, 18.105], [8.005, 8.614, 14.472], [0.733, 4.21, 21.821], [4.192, 0.667, 18.192], [4.235, 4.21, 21.821], [0.734, 9.459, 21.822], [9.486, 1.801, 19.812], [5.797, 8.634, 16.105], [9.739, 2.991, 15.811], [7.735, 9.458, 21.821], [7.542, 9.894, 16.113], [2.479, 2.026, 17.569], [6.026, 7.196, 17.627], [4.236, 9.458, 21.821], [2.476, 7.232, 17.746], [5.986, 9.776, 20.002], [5.983, 1.803, 19.812], [9.486, 9.775, 20.001], [7.865, 8.393, 17.48], [4.254, 8.394, 18.084], [0.575, 4.576, 16.306], [2.484, 8.308, 21.392], [4.232, 7.018, 21.759], [2.382, 3.314, 15.735], [9.486, 3.059, 21.394], [9.327, 5.773, 16.092], [4.235, 5.643, 20.291], [7.737, 4.209, 21.822], [7.737, 7.017, 21.762], [4.236, 1.769, 21.768], [9.546, 7.208, 17.637], [2.485, 4.528, 20.003], [2.358, 5.837, 16.296], [7.898, 0.528, 14.202], [9.486, 4.523, 19.999], [5.985, 3.058, 21.395], [9.486, 8.308, 21.393], [7.747, 0.595, 18.067], [0.735, 7.017, 21.766], [4.236, 0.396, 20.296], [2.479, 7.054, 19.808], [4.204, 5.884, 18.089], [0.736, 1.768, 21.767], [2.485, 0.569, 16.205], [4.077, 4.81, 16.215], [0.836, 9.702, 16.594], [2.487, 1.806, 19.813], [5.864, 0.644, 16.185], [9.505, 1.917, 17.564], [2.485, 3.06, 21.396], [9.606, 0.374, 16.144], [0.768, 8.444, 18.138], [2.19, 3.763, 13.69], [5.986, 4.526, 20.003], [5.986, 7.052, 19.81], [6.042, 1.909, 17.736], [7.732, 5.98, 18.205], [0.764, 3.143, 17.814], [7.633, 3.061, 17.447], [7.736, 0.393, 20.294], [0.735, 5.645, 20.292], [10.216, 8.171, 15.868], [4.394, 3.117, 17.332], [7.735, 1.767, 21.764], [0.737, 0.396, 20.295], [0.75, 0.653, 18.137], [7.737, 5.643, 20.292], [9.488, 7.051, 19.81], [5.985, 8.308, 21.391], [2.486, 9.78, 20.004], [3.38, 6.57, 12.876], [2.246, 5.054, 11.961], [0.714, 4.81, 14.264], [9.593, 1.629, 14.359], [7.711, 4.792, 16.629], [7.978, 4.147, 12.265], [9.235, 7.055, 14.442], [2.569, 8.592, 16.176]]}, "structure_after_r2SCAN": {"cell_angstrom": [10.5, 10.5, 27.0], "elements": "Si O Si O O O O O O Si O O O O Si Si O Si O Si O O O O Si O Si Si O O Si O O Si Si Si O O O Si O Si O O O Si Si Si Si O O O O O O O O O O O Si Si O O Si O O Si O O O O Hf O O O O O O O O O O O Hf Hf Hf O Hf O O O O O Hf Hf O O Hf O Hf O O O Hf O O O O Hf Hf O O Hf O O O O Hf Hf O O Hf Hf O O Hf O O Hf O O O Hf Hf O O O Hf O Hf O Hf O Mg O O Mg Mg O Mg O", "tags": "11101010110010101110000110000110000010011010110111100110111000100001110011112122211211121222111221212222121122212221211121121112211112211221222211111111", "positions_angstrom": [[5.14, 9.188, 11.493], [10.201, 0.807, 10.014], [1.478, 8.747, 10.685], [9.895, 1.526, 6.106], [5.992, 2.362, 12.097], [2.95, 8.216, 5.384], [4.15, 8.252, 12.313], [3.954, 6.67, 8.809], [8.555, 1.774, 11.762], [8.955, 0.423, 10.941], [7.539, 0.433, 5.338], [5.524, 9.154, 5.309], [1.425, 7.381, 11.626], [8.316, 4.594, 7.75], [7.829, 9.684, 13.123], [4.426, 3.384, 8.632], [3.283, 1.901, 12.417], [7.261, 4.432, 8.969], [1.719, 2.092, 10.526], [0.412, 2.685, 6.649], [1.203, 8.597, 7.296], [1.874, 0.763, 8.274], [1.94, 2.366, 6.233], [7.607, 5.629, 10.036], [8.522, 5.588, 11.44], [10.326, 4.081, 6.084], [7.068, 9.426, 5.78], [8.041, 10.284, 8.379], [0.317, 2.795, 8.278], [5.376, 8.56, 9.991], [1.797, 1.226, 11.916], [9.375, 7.399, 7.33], [2.1, 6.208, 6.879], [9.219, 7.242, 5.712], [4.06, 9.236, 6.039], [2.875, 1.327, 7.084], [0.852, 1.873, 13.057], [3.12, 4.274, 8.304], [8.546, 5.795, 5.387], [7.406, 2.897, 11.494], [6.553, 9.415, 12.208], [1.636, 7.568, 6.106], [8.526, 6.801, 12.421], [5.764, 4.244, 8.279], [7.387, 3.085, 9.886], [4.626, 1.813, 11.409], [8.265, 1.59, 6.215], [4.125, 8.258, 9.038], [1.087, 5.857, 10.954], [4.433, 2.817, 10.155], [7.789, 10.354, 9.956], [0.289, 7.352, 5.179], [3.415, 0.221, 6.04], [10.093, 5.282, 11.014], [2.774, 8.804, 9.745], [9.588, 9.929, 8.043], [3.738, 4.972, 13.858], [4.638, 0.235, 11.123], [9.16, 9.844, 12.128], [7.849, 1.303, 7.794], [10.303, 8.498, 8.093], [2.657, 5.803, 8.353], [1.436, 5.986, 9.377], [7.112, 9.356, 7.411], [8.732, 4.411, 6.206], [4.313, 8.902, 7.59], [8.168, 8.371, 5.178], [0.87, 1.618, 9.24], [1.576, 10.122, 11.619], [0.183, 8.459, 9.704], [4.19, 2.051, 7.73], [7.878, 3.098, 5.713], [4.089, 9.885, 16.314], [5.844, 5.761, 15.863], [0.551, 5.965, 17.745], [7.962, 8.642, 14.325], [0.624, 4.306, 21.46], [4.073, 0.77, 17.842], [4.126, 4.307, 21.46], [0.625, 9.556, 21.461], [9.377, 1.897, 19.451], [5.702, 8.744, 15.794], [9.644, 3.084, 15.471], [7.625, 9.554, 21.46], [7.41, 10.013, 15.878], [2.36, 2.11, 17.242], [5.928, 7.294, 17.287], [4.127, 9.555, 21.46], [2.365, 7.339, 17.387], [5.876, 9.872, 19.641], [5.874, 1.899, 19.451], [9.377, 9.872, 19.64], [7.768, 8.484, 17.196], [4.137, 8.494, 17.738], [0.476, 4.677, 15.989], [2.375, 8.405, 21.031], [4.122, 7.115, 21.398], [2.278, 3.401, 15.471], [9.376, 3.155, 21.033], [9.23, 5.847, 15.764], [4.126, 5.74, 19.93], [7.628, 4.306, 21.461], [7.628, 7.114, 21.401], [4.127, 1.865, 21.407], [9.445, 7.305, 17.307], [2.375, 4.624, 19.642], [2.271, 5.941, 15.934], [7.744, 0.567, 13.981], [9.376, 4.619, 19.638], [5.876, 3.155, 21.034], [9.376, 8.404, 21.032], [7.633, 0.691, 17.717], [0.626, 7.113, 21.405], [4.127, 0.493, 19.935], [2.37, 7.151, 19.447], [4.099, 5.99, 17.743], [0.626, 1.864, 21.406], [2.38, 0.676, 15.853], [3.994, 4.901, 15.92], [0.746, 9.796, 16.256], [2.378, 1.902, 19.452], [5.732, 0.762, 15.858], [9.408, 2.017, 17.218], [2.376, 3.157, 21.035], [9.518, 0.459, 15.818], [0.669, 8.561, 17.814], [2.113, 3.783, 13.458], [5.877, 4.623, 19.642], [5.877, 7.148, 19.449], [5.922, 2.027, 17.394], [7.627, 6.063, 17.846], [0.64, 3.25, 17.496], [7.525, 3.148, 17.075], [7.627, 0.49, 19.933], [0.625, 5.742, 19.931], [10.193, 8.221, 15.549], [4.294, 3.218, 17.022], [7.626, 1.864, 21.403], [0.627, 0.492, 19.934], [0.655, 0.76, 17.784], [7.628, 5.739, 19.931], [9.379, 7.148, 19.449], [5.876, 8.405, 21.03], [2.377, 9.876, 19.643], [3.333, 6.567, 12.694], [2.233, 5.014, 11.719], [0.656, 4.896, 13.942], [9.476, 1.685, 14.068], [7.595, 4.887, 16.267], [7.922, 4.238, 12.209], [9.218, 7.128, 14.186], [2.472, 8.691, 15.82]]}, "run_times": ["melt and quench of 2 cells with the learned potential PET-MAD, 64 runs (152 atoms): 2,771 to 5,399 s each on 4 vCPUs (AMD EPYC, Intel Xeon).", "r²SCAN relaxation, 128 runs (152 atoms): 72 to 537 s each on 16 vCPUs (AMD EPYC, Intel Xeon).", "HSE06 single point, 4 runs (152 atoms): 340 to 747 s each on 16 vCPUs (AMD EPYC, Intel Xeon)."]}